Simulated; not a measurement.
{"formula": "CdAlSbTe", "space_group": "R3m", "property": "surface energy and band edges", "of": {"face": "(0 1 -1 8)", "terminations": ["Te, with Al at 0.10 Å beneath it as cut", "CdSb, with Al at 0.10 Å beneath it as cut"]}, "method": {"name": "r²SCAN+rVV10 on a slab", "program": "dft"}, "notes": ["The cut breaks 1.8 Al–Sb (2.69 Å), 1.8 Al–Te (2.65 Å), 1.8 Cd–Sb (2.77 Å) and 1.8 Cd–Te (2.82 Å) bonds per nm², for the two new faces together.", "The slab's two sides differ, so its energy and stress are their means, and any pair of numbers is in the order of the terminations.", "The slab is bare and stoichiometric. A learned potential (PET-OMat) chose its cut.", "The values leave out spin–orbit coupling.", "The remaining notes are on the crystal's structure and ground state.", "The gap in r²SCAN+rVV10 is typically 20 to 30% too narrow, by our tests.", "With spin–orbit coupling a gap in r²SCAN+rVV10 is usually too narrow, so it needn't be nearer the real one than the gap without."], "caution": "Some of these results are doubtful; see the notes after them.", "values": {"mean_surface_energy_J_per_m2": null, "ionisation_energy_eV": null, "electron_affinity_eV": null}, "structure": {"cell": {"a": 4.44, "c": 22.177}, "sites": [["Cd", "3a", 0, 0, 0], ["Al", "3a", 0, 0, 0.4946], ["Sb", "3a", 0, 0, 0.1249], ["Te", "3a", 0, 0, 0.614]], "relaxed_in": "r²SCAN+rVV10", "starting_structure": "a calculated one from the Materials Project", "slab": {"atoms": 40, "thickness_A": 22.5, "surface_cell": {"a": 4.44, "b": 12.64, "gamma": 90.0}}}, "ground_state": {"method": "r²SCAN+rVV10", "program": "dft", "energy_above_hull_meV_per_atom": 15, "magnetic_order": "none"}, "notes_on_the_results": {"notes": ["As cut, the slab has an electric field inside, from a polar cut or from charge that passes between its sides, and it wasn't relaxed. Another termination of this face needn't have one. Such a field tilts a slab's levels, and makes its energy depend on its thickness. So its figures are unreliable, and none is given as a value."], "on_the_method": {"known_error": "None applies, since it gives no value."}}, "run_times": {"this_property": ["The learned potential PET-OMat, first guess at the structure, which DFT may not use (4 atoms): 13 s on 4 vCPUs (Intel Xeon).", "The learned potential PET-OMat, screening and relaxations of candidate slabs, 4 runs (at most 128 atoms): from 35 s (1 face) to 3.4 min (12 faces) on 16 vCPUs (AMD EPYC), summing to 5.8 min.", "r²SCAN+rVV10 relaxation in a fixed cell, 6 runs (cell with vacuum): from 22 s (16 atoms, 16 k-points, 5 steps) to 78 s (24 atoms, 45 k-points, 5 steps) on 16 vCPUs (AMD EPYC), summing to 4.2 min.", "r²SCAN+rVV10 relaxation in a fixed cell (40 atoms, 9 k-points, cell with vacuum, 5 steps): 3.2 min on 4 vCPUs (Intel Xeon 6975P-C).", "r²SCAN+rVV10 single point, 16 runs: from 9 s (4 atoms, 99 k-points) to 4.8 min (24 atoms, 104 k-points, cell with vacuum) on 4 vCPUs, summing to 20 min.", "r²SCAN+rVV10 single point, 9 runs: from 18 s (16 atoms, 28 k-points, cell with vacuum) to 4.4 min (48 atoms, 49 k-points, cell with vacuum) on 16 vCPUs (AMD EPYC), summing to 12 min.", "r²SCAN+rVV10 single point with band energies, 2 runs (cell with vacuum): 72 s (24 atoms, 28 k-points, bands at 35 k-points) and 78 s (40 atoms, 9 k-points, bands at 20 k-points) on 16 vCPUs (AMD EPYC).", "r²SCAN+rVV10 single point with band energies, 2 runs (4 atoms, bands at 1 k-point): 4 s (64 k-points) and 7 s (108 k-points) on 4 vCPUs.", "HSE06 single point (4 atoms, 108 k-points): 13 s on 16 vCPUs (AMD EPYC).", "HSE06 single point, 3 runs (cell with vacuum): from 6.8 min (16 atoms, 15 k-points) to 9.5 min (16 atoms, 16 k-points) on 16 vCPUs (AMD EPYC), summing to 25 min.", "Together these used 15 vCPU-hours.", "These runs were for 5 cuts of its faces together."]}}